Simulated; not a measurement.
{"formula": "Gd2MnCrO6", "space_group": "P2_1/c", "property": "Bader charges", "method": {"name": "r²SCAN+U (U = 1.7 eV on Mn and 1 eV on Cr), with Bader's analysis of the density", "program": "our DFT code", "known_error": "In our tests on over 100 crystals, our DFT code's and VASP's mean charges of an element differed by 0.01 e in the median, and by about 0.3 e at most, in perchlorates, where our DFT code's match a calculation with all the electrons."}, "notes": ["Sites are numbered by element in the order of the structure's list, and are given only where an element's atoms differ by 0.05 e or more.", "A Bader charge is not an oxidation state: in a salt it's usually smaller, and in an alloy it also counts how the atoms share the space.", "Our own script averages the atoms' charges, and gives any maximum of the density on a bond between two like atoms of a non-metal or metalloid to those atoms.", "The remaining notes are on the crystal's structure and ground state.", "In our tests on oxides, the gap in r²SCAN with a U missed measured ones by 0.5 eV on average, and was about as often too wide as too narrow.", "r²SCAN+U can choose the wrong magnetic order, or give one to a crystal that really has none."], "values": {"mean_charges_e": {"Gd": 2.16, "Mn": 1.82, "Cr": 1.84, "O": -1.33}, "charges_of_unlike_sites_e": {"O1": -1.34, "O2": -1.35, "O3": -1.3}, "mean_basin_volumes_Å3": {"Gd": 13.8, "Cr": 7.5, "Mn": 7.6, "O": 11.9}}, "structure": {"cell": {"a": 5.377, "b": 5.688, "c": 9.143, "beta": 125.44}, "sites": [["Gd", "4e", 0.233, 0.0672, 0.7496], ["Cr", "2a", 0, 0, 0], ["Mn", "2d", 0.5, 0, 0.5], ["O", "4e", 0.1413, 0.2004, 0.4502], ["O", "4e", 0.2469, 0.6893, 0.4476], ["O", "4e", 0.3564, 0.0327, 0.2556]], "relaxed_in": "r²SCAN+U (U = 1.7 eV on Mn and 1 eV on Cr)", "starting_structure": "a guess, made by putting other elements into a known structure and scaling its cell"}, "ground_state": {"method": "r²SCAN+U", "program": "our DFT code", "energy_above_hull_meV_per_atom": 23, "magnetic_order": "ferrimagnetic"}, "run_times": {"this_property": ["Our DFT code, r²SCAN+U single point with Bader charges (20 atoms, 180 k-points, spin-polarised): 79 s on 16 vCPUs (Intel Xeon)."]}}